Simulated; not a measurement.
{"formula": "Zr3NiIrCuAl3", "space_group": "P-6", "property": "relaxed structure and formation energy", "method": {"name": "r²SCAN", "program": "dft", "known_error": "On alloys and other crystals with few anions or none in our tests, it missed measured formation enthalpies by 0.05 eV per atom and volumes by 1.5% on average. Its competing phases and elements may have used one too. Put on one zero, their energies agreed within 0.13 meV per atom in nine of ten, but about one magnetic run in fifty ended in another state."}, "notes": ["A learned potential took the relaxation's first steps, and DFT finished it. No distortion of lower symmetry was looked for, except any that an order of spins or orbitals brings, so the crystal may be unstable against one.", "The values with spin–orbit coupling rest on a further run, with no atom moved. All the others leave it out.", "The hull is built from a list of measured and predicted phases of these elements, in the same method. Most of those were relaxed by a learned potential and then loosely by DFT, which in a few left the potential's cell as it was.", "In our tests the cohesive energies of 22 transition metals missed by 0.4 eV per atom on average, and a compound carries its elements' errors in proportion.", "The states at the Fermi level are averaged over about 0.1 eV.", "The formation energy is relative to ω-Zr (lower in r²SCAN than its usual form), ferromagnetic fcc Ni, fcc Ir, fcc Cu and fcc Al.", "Our list of phases has no other structure of this formula, so none was compared."], "structure": {"cell": {"a": 6.979, "c": 3.541}, "sites": [["Zr", "3j", 0.0032, 0.4053, 0], ["Ni", "1a", 0, 0, 0], ["Ir", "1d", "1/3", "2/3", 0.5], ["Cu", "1f", "2/3", "1/3", 0.5], ["Al", "3k", 0.246, 0.2427, 0.5]], "relaxed_in": "r²SCAN", "before_relaxation": {"source": "a calculated one from the Open Quantum Materials Database", "space_group": "P-6", "cell": {"a": 7.032, "c": 3.535}, "sites": [["Zr", "3j", 0.0029, 0.4032, 0], ["Ni", "1a", 0, 0, 0], ["Ir", "1d", "1/3", "2/3", 0.5], ["Cu", "1f", "2/3", "1/3", 0.5], ["Al", "3k", 0.2485, 0.2449, 0.5]]}}, "values": {"formation_energy_eV_per_atom": -0.744, "energy_above_hull_meV_per_atom": 3, "cohesive_energy_eV_per_atom": 5.58, "band_gap_eV": 0.0, "states_at_fermi_level_per_eV_per_atom": 0.3, "unenhanced_sommerfeld_coefficient_mJ_per_K2_per_mol_of_atoms": 0.7, "density_g_per_cm3": 7.44, "volume_Å3_per_atom": 16.59, "magnetic_order": "none", "formation_energy_with_spin_orbit_eV_per_atom": -0.744, "band_gap_with_spin_orbit_eV": 0.0, "states_at_fermi_level_with_spin_orbit_per_eV_per_atom": 0.29, "dimensions_of_bonding": 3, "is_polar": false, "nearest_neighbours_Å": {"Ni–Al": 2.46, "Cu–Al": 2.68, "Ir–Al": 2.71, "Zr–Ir": 2.75}, "neighbours": {"Zr": "2 Ir at 2.75 Å, 2 Cu at 2.78 Å, 1 Ni at 2.82 Å, 6 Al (2 at 3.02, 2 at 3.03 and 2 at 3.04 Å) and 6 Zr (2 at 3.54, 2 at 3.65 and 2 at 3.71 Å)", "Ni": "6 Al at 2.46 Å and 3 Zr at 2.82 Å", "Ir": "3 Al at 2.71 Å and 6 Zr at 2.75 Å", "Cu": "3 Al at 2.68 Å and 6 Zr at 2.78 Å", "Al": "2 Ni at 2.46 Å, 1 Cu at 2.68 Å, 1 Ir at 2.71 Å, 2 Al at 2.95 Å and 6 Zr (2 at 3.02, 2 at 3.03 and 2 at 3.04 Å)"}, "shortest_distances_of_other_pairs_Å": {"Ni–Ni": 3.54, "Ir–Ir": 3.54, "Cu–Cu": 3.54}, "lowest_mixture_of_other_formulas": [{"formula": "Zr6Ir5Al7", "space_group": "P6_3/mcm", "share_of_atoms": 0.377, "formation_energy_eV_per_atom": -1.01, "structure_is_by_analogy": true}, {"formula": "Zr3NiCu2Al3", "space_group": "P-62m", "share_of_atoms": 0.341, "formation_energy_eV_per_atom": -0.569, "structure_is_from": "OQMD"}, {"formula": "ZrNiAl", "space_group": "P-62m", "share_of_atoms": 0.22, "formation_energy_eV_per_atom": -0.677, "structure_is_from": "the Materials Project"}, {"formula": "Zr14Cu51", "space_group": "P-6", "share_of_atoms": 0.037, "formation_energy_eV_per_atom": -0.176, "structure_is_from": "the Materials Project"}, {"formula": "Zr2IrCu", "space_group": "P2_1/m", "share_of_atoms": 0.026, "formation_energy_eV_per_atom": -0.639, "structure_is_from": "Alexandria"}], "energy_above_that_mixture_meV_per_atom": 3}, "notes_on_the_results": {"notes": ["No lower state came from starting with parallel spins."]}, "run_times": {"relaxation_and_ground_state": ["The learned potential PET-OMat, first guess at the structure, which DFT may not use (9 atoms): 8 s on 4 vCPUs (Intel Xeon).", "r²SCAN single point, 5 runs (9 atoms): from 11 s (250 k-points, light settings) to 23 s (112 k-points, spin-polarised) on 4 vCPUs (AMD EPYC), summing to 85 s.", "r²SCAN relaxation, 2 runs (9 atoms): 12 s (297 k-points, 6 steps) and 15 s (686 k-points, 4 steps) on 16 vCPUs (AMD EPYC).", "r²SCAN single point with band energies (9 atoms, 396 k-points, bands at 204 k-points): 14 s on 16 vCPUs (AMD EPYC).", "r²SCAN single point with density of states (9 atoms, 200 k-points, 1,600-point k-mesh for the density of states): 11 s on 16 vCPUs (AMD EPYC).", "r²SCAN+SOC single point with density of states (9 atoms, 200 k-points, 1,600-point k-mesh for the density of states): 32 s on 16 vCPUs (AMD EPYC).", "Together these used 29 vCPU-minutes."]}}